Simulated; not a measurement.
{"series": "XPS shifts: oxygen vacancies in amorphous In–Ga–Zn oxide (In:Ga:Zn = 5:1:3)", "what_changes": "the site", "about": "These values are gathered from the members' own records, and the series may have further members that aren't given here. A pair of members is compared in the methods that have both. The methods disagree on it if two put it in opposite orders, each by more than any stated margin, and it's otherwise too close to tell if one is within that margin. Signs are counted likewise. A percentage is null where the mean size is within the margin. Agreement between methods doesn't show that they're right.", "quantities": [{"quantity": "the change from the perfect film in the mean initial-state shift of the O within 4 Å of the defect at charge 0, in eV", "methods_and_checks": ["Plane-wave PAW DFT in VASP 6.6.1, with the potentials In_d, Ga_d_GW, Zn, O and H, at 450 eV, in a periodic amorphous cell of about 72 metal atoms, made self-consistent at the one k-point (¼, ¼, ¼). Each run begins with a rough one in PBEsol, which in a charged cell gives a BRMIX warning, as it starts from neutral atoms. Every run is a single point at a structure that r²SCAN relaxed in our DFT code, in a cell that a learned potential had quenched. A defect's structure is a minimum from a search about one site. It needn't be the lowest there, nor its charge the stable one. The cell has one defect for about 100 O, and a uniform background cancels any charge. Its O are matched to the perfect film's by the least movement, which also names any vacant site, and a distance from the defect is from the nearest of that site and its H. r²SCAN and LAK are meta-GGAs, and HSE06 is a screened hybrid. A shift is a core electron's binding energy, as XPS sees it, less its element's mean in the perfect cell. An initial-state shift has no hole, and is that of the depth of r²SCAN's 1s level, for the metals too. A shift with the hole comes from the cost in total energy of taking an electron from one atom's O 1s, In 3d, Ga 2p or Zn 2p shell and out of the cell, while the valence electrons relax, without spin, and the atoms and the other core electrons are held. That cost less the 1s level's depth is set against its mean over eight O, or two atoms of that metal, drawn at random from the perfect cell, and the difference is added to the initial-state shift. A defect's cell is aligned with the perfect one on the levels of the half of the atoms that lie furthest from the defect. The atoms described are any hydroxyl's O, the nearest metal to any H on metal and, where electrons are trapped, the nearby metal or pair of metals whose spheres gain most s electrons in r²SCAN. Beside an H, those must also match the metals that hold the electrons in our DFT code. If that leaves no O or no metal, the most changed one is added, which is that within 4 Å whose 1s level the defect moves most, up or down. In, Ga and Zn count as bonded to O within 2.65, 2.35 and 2.5 Å, and to H within 2.45, 2.2 and 2.25, and H to O within 1.3. An initial-state shift can have the wrong sign beside a defect: in our first 450 or so defects, r²SCAN's hole added 0.4 to 1.0 eV at a hydroxyl, and took 0.3 to 1.0 eV from a metal with trapped electrons, 0.2 ± 0.1 from a hydride's metal and 0.1 ± 0.2 from an O beside a vacancy. Beside a charged defect that was alone, with no free carriers, the shifts would be roughly 0.2 eV higher for each positive charge and lower for each negative one, which can be 100% of them, and that isn't added. The few drawn atoms leave the zero of the shifts with a hole unsure by about 0.04 eV, or 8% of a shift of 0.5 eV. In five defects' cells, a cutoff of 600 eV or four k-points moved r²SCAN's shifts by at most 0.01 eV, or 2% of their mean size. Between gases, such shifts were within about 5% of those of PySCF with all electrons, though each metal had only two or three gases. No larger cell was tried, and no second code has repeated a film. Against hydroxyls' measured O 1s shifts in eight crystalline hydroxides and oxyhydroxides, r²SCAN's were 14% (0.16 eV) off on average, mostly too small, which passes our bar of 25%. LAK's and HSE06's were 12% off. In amorphous InGaZnO₄, ZnGa₂O₄ and ZnAl₂O₄, seven separations of O 1s from a metal's line, less the same in that metal's own oxide, were 92% (0.23 eV) off in r²SCAN, which misses that bar, though the sources themselves scatter by 0.1 to 0.3 eV. The shifts of metal–metal bonds in GaSe and InSe had the right sign and were 33% too small, but are too few for a test. No shift at a vacancy or a hydride was checked."], "members": [{"member": "cell 1, site 108", "r²SCAN": -0.01}, {"member": "cell 1, site 118", "note": "Its form is shallow in r²SCAN, and may ionise in a larger cell.", "r²SCAN": 0.09}, {"member": "cell 1, site 163", "r²SCAN": 0.0}, {"member": "cell 2, site 113"}, {"member": "cell 2, site 135", "note": "Its form is shallow in r²SCAN, and may ionise in a larger cell.", "r²SCAN": 0.13}, {"member": "cell 2, site 151", "r²SCAN": -0.04}, {"member": "cell 2, site 94", "note": "Its form is shallow in r²SCAN, and may ionise in a larger cell. Its form relaxes to another structure in HSE06.", "r²SCAN": 0.04}, {"member": "cell 3, site 105", "r²SCAN": -0.02}, {"member": "cell 3, site 114", "r²SCAN": 0.06}, {"member": "cell 3, site 125", "r²SCAN": 0.05}, {"member": "cell 3, site 164", "note": "Its form is shallow in r²SCAN, and may ionise in a larger cell.", "r²SCAN": -0.01}, {"member": "cell 4, site 101", "r²SCAN": -0.01}, {"member": "cell 4, site 110", "r²SCAN": -0.04}, {"member": "cell 4, site 115"}, {"member": "cell 4, site 84", "r²SCAN": 0.01}, {"member": "cell 5, site 160", "r²SCAN": -0.14}, {"member": "cell 5, site 82", "r²SCAN": -0.01}, {"member": "cell 5, site 83", "r²SCAN": 0.01}, {"member": "cell 5, site 89", "note": "Its form relaxes to another structure in HSE06.", "r²SCAN": 0.05}, {"member": "cell 6, site 122", "note": "Its form relaxes to another structure in HSE06.", "r²SCAN": -0.02}, {"member": "cell 6, site 78", "note": "Its form is shallow in r²SCAN, and may ionise in a larger cell.", "r²SCAN": -0.01}]}, {"quantity": "the change from the perfect film in the number of the cell's O with an initial-state shift of over +0.8 eV at charge 0", "methods_and_checks": ["Plane-wave PAW DFT in VASP 6.6.1, with the potentials In_d, Ga_d_GW, Zn, O and H, at 450 eV, in a periodic amorphous cell of about 72 metal atoms, made self-consistent at the one k-point (¼, ¼, ¼). Each run begins with a rough one in PBEsol, which in a charged cell gives a BRMIX warning, as it starts from neutral atoms. Every run is a single point at a structure that r²SCAN relaxed in our DFT code, in a cell that a learned potential had quenched. A defect's structure is a minimum from a search about one site. It needn't be the lowest there, nor its charge the stable one. The cell has one defect for about 100 O, and a uniform background cancels any charge. Its O are matched to the perfect film's by the least movement, which also names any vacant site, and a distance from the defect is from the nearest of that site and its H. r²SCAN and LAK are meta-GGAs, and HSE06 is a screened hybrid. A shift is a core electron's binding energy, as XPS sees it, less its element's mean in the perfect cell. An initial-state shift has no hole, and is that of the depth of r²SCAN's 1s level, for the metals too. A shift with the hole comes from the cost in total energy of taking an electron from one atom's O 1s, In 3d, Ga 2p or Zn 2p shell and out of the cell, while the valence electrons relax, without spin, and the atoms and the other core electrons are held. That cost less the 1s level's depth is set against its mean over eight O, or two atoms of that metal, drawn at random from the perfect cell, and the difference is added to the initial-state shift. A defect's cell is aligned with the perfect one on the levels of the half of the atoms that lie furthest from the defect. The atoms described are any hydroxyl's O, the nearest metal to any H on metal and, where electrons are trapped, the nearby metal or pair of metals whose spheres gain most s electrons in r²SCAN. Beside an H, those must also match the metals that hold the electrons in our DFT code. If that leaves no O or no metal, the most changed one is added, which is that within 4 Å whose 1s level the defect moves most, up or down. In, Ga and Zn count as bonded to O within 2.65, 2.35 and 2.5 Å, and to H within 2.45, 2.2 and 2.25, and H to O within 1.3. An initial-state shift can have the wrong sign beside a defect: in our first 450 or so defects, r²SCAN's hole added 0.4 to 1.0 eV at a hydroxyl, and took 0.3 to 1.0 eV from a metal with trapped electrons, 0.2 ± 0.1 from a hydride's metal and 0.1 ± 0.2 from an O beside a vacancy. Beside a charged defect that was alone, with no free carriers, the shifts would be roughly 0.2 eV higher for each positive charge and lower for each negative one, which can be 100% of them, and that isn't added. The few drawn atoms leave the zero of the shifts with a hole unsure by about 0.04 eV, or 8% of a shift of 0.5 eV. In five defects' cells, a cutoff of 600 eV or four k-points moved r²SCAN's shifts by at most 0.01 eV, or 2% of their mean size. Between gases, such shifts were within about 5% of those of PySCF with all electrons, though each metal had only two or three gases. No larger cell was tried, and no second code has repeated a film. Against hydroxyls' measured O 1s shifts in eight crystalline hydroxides and oxyhydroxides, r²SCAN's were 14% (0.16 eV) off on average, mostly too small, which passes our bar of 25%. LAK's and HSE06's were 12% off. In amorphous InGaZnO₄, ZnGa₂O₄ and ZnAl₂O₄, seven separations of O 1s from a metal's line, less the same in that metal's own oxide, were 92% (0.23 eV) off in r²SCAN, which misses that bar, though the sources themselves scatter by 0.1 to 0.3 eV. The shifts of metal–metal bonds in GaSe and InSe had the right sign and were 33% too small, but are too few for a test. No shift at a vacancy or a hydride was checked."], "members": [{"member": "cell 1, site 108", "r²SCAN": 0.0}, {"member": "cell 1, site 118", "note": "Its form is shallow in r²SCAN, and may ionise in a larger cell.", "r²SCAN": 2.0}, {"member": "cell 1, site 163", "r²SCAN": -2.0}, {"member": "cell 2, site 113", "r²SCAN": 0.0}, {"member": "cell 2, site 135", "note": "Its form is shallow in r²SCAN, and may ionise in a larger cell.", "r²SCAN": -1.0}, {"member": "cell 2, site 151", "r²SCAN": 0.0}, {"member": "cell 2, site 94", "note": "Its form is shallow in r²SCAN, and may ionise in a larger cell. Its form relaxes to another structure in HSE06.", "r²SCAN": 0.0}, {"member": "cell 3, site 105", "r²SCAN": 0.0}, {"member": "cell 3, site 114", "r²SCAN": 1.0}, {"member": "cell 3, site 125", "r²SCAN": 1.0}, {"member": "cell 3, site 164", "note": "Its form is shallow in r²SCAN, and may ionise in a larger cell.", "r²SCAN": 1.0}, {"member": "cell 4, site 101", "r²SCAN": 0.0}, {"member": "cell 4, site 110", "r²SCAN": 0.0}, {"member": "cell 4, site 115", "r²SCAN": 0.0}, {"member": "cell 4, site 84", "r²SCAN": 0.0}, {"member": "cell 5, site 160", "r²SCAN": 0.0}, {"member": "cell 5, site 82", "r²SCAN": -2.0}, {"member": "cell 5, site 83", "r²SCAN": -2.0}, {"member": "cell 5, site 89", "note": "Its form relaxes to another structure in HSE06.", "r²SCAN": -1.0}, {"member": "cell 6, site 122", "note": "Its form relaxes to another structure in HSE06.", "r²SCAN": 0.0}, {"member": "cell 6, site 78", "note": "Its form is shallow in r²SCAN, and may ionise in a larger cell.", "r²SCAN": 0.0}]}, {"quantity": "the change from the perfect film in the mean initial-state shift of the O within 4 Å of the defect at charge +2, in eV", "methods_and_checks": ["Plane-wave PAW DFT in VASP 6.6.1, with the potentials In_d, Ga_d_GW, Zn, O and H, at 450 eV, in a periodic amorphous cell of about 72 metal atoms, made self-consistent at the one k-point (¼, ¼, ¼). Each run begins with a rough one in PBEsol, which in a charged cell gives a BRMIX warning, as it starts from neutral atoms. Every run is a single point at a structure that r²SCAN relaxed in our DFT code, in a cell that a learned potential had quenched. A defect's structure is a minimum from a search about one site. It needn't be the lowest there, nor its charge the stable one. The cell has one defect for about 100 O, and a uniform background cancels any charge. Its O are matched to the perfect film's by the least movement, which also names any vacant site, and a distance from the defect is from the nearest of that site and its H. r²SCAN and LAK are meta-GGAs, and HSE06 is a screened hybrid. A shift is a core electron's binding energy, as XPS sees it, less its element's mean in the perfect cell. An initial-state shift has no hole, and is that of the depth of r²SCAN's 1s level, for the metals too. A shift with the hole comes from the cost in total energy of taking an electron from one atom's O 1s, In 3d, Ga 2p or Zn 2p shell and out of the cell, while the valence electrons relax, without spin, and the atoms and the other core electrons are held. That cost less the 1s level's depth is set against its mean over eight O, or two atoms of that metal, drawn at random from the perfect cell, and the difference is added to the initial-state shift. A defect's cell is aligned with the perfect one on the levels of the half of the atoms that lie furthest from the defect. The atoms described are any hydroxyl's O, the nearest metal to any H on metal and, where electrons are trapped, the nearby metal or pair of metals whose spheres gain most s electrons in r²SCAN. Beside an H, those must also match the metals that hold the electrons in our DFT code. If that leaves no O or no metal, the most changed one is added, which is that within 4 Å whose 1s level the defect moves most, up or down. In, Ga and Zn count as bonded to O within 2.65, 2.35 and 2.5 Å, and to H within 2.45, 2.2 and 2.25, and H to O within 1.3. An initial-state shift can have the wrong sign beside a defect: in our first 450 or so defects, r²SCAN's hole added 0.4 to 1.0 eV at a hydroxyl, and took 0.3 to 1.0 eV from a metal with trapped electrons, 0.2 ± 0.1 from a hydride's metal and 0.1 ± 0.2 from an O beside a vacancy. Beside a charged defect that was alone, with no free carriers, the shifts would be roughly 0.2 eV higher for each positive charge and lower for each negative one, which can be 100% of them, and that isn't added. The few drawn atoms leave the zero of the shifts with a hole unsure by about 0.04 eV, or 8% of a shift of 0.5 eV. In five defects' cells, a cutoff of 600 eV or four k-points moved r²SCAN's shifts by at most 0.01 eV, or 2% of their mean size. Between gases, such shifts were within about 5% of those of PySCF with all electrons, though each metal had only two or three gases. No larger cell was tried, and no second code has repeated a film. Against hydroxyls' measured O 1s shifts in eight crystalline hydroxides and oxyhydroxides, r²SCAN's were 14% (0.16 eV) off on average, mostly too small, which passes our bar of 25%. LAK's and HSE06's were 12% off. In amorphous InGaZnO₄, ZnGa₂O₄ and ZnAl₂O₄, seven separations of O 1s from a metal's line, less the same in that metal's own oxide, were 92% (0.23 eV) off in r²SCAN, which misses that bar, though the sources themselves scatter by 0.1 to 0.3 eV. The shifts of metal–metal bonds in GaSe and InSe had the right sign and were 33% too small, but are too few for a test. No shift at a vacancy or a hydride was checked."], "members": [{"member": "cell 1, site 108", "note": "Its form leaves a lasting rearrangement of the film. Its form relaxes to another structure in HSE06.", "r²SCAN": 0.09}, {"member": "cell 1, site 110", "r²SCAN": 0.36}, {"member": "cell 1, site 118", "r²SCAN": 0.29}, {"member": "cell 1, site 163", "r²SCAN": 0.21}, {"member": "cell 2, site 113", "note": "Its form leaves a lasting rearrangement of the film.", "r²SCAN": -0.06}, {"member": "cell 2, site 135", "note": "Its form leaves a lasting rearrangement of the film. Its form lies over another that a wider search found at its site.", "r²SCAN": -0.09}, {"note": "Its form leaves a lasting rearrangement of the film. Its form lies over another that a wider search found at its site."}, {"member": "cell 2, site 151"}, {"member": "cell 2, site 94"}, {"member": "cell 3, site 105", "note": "Its form leaves a lasting rearrangement of the film.", "r²SCAN": 0.07}, {"member": "cell 3, site 114"}, {"member": "cell 3, site 125", "r²SCAN": 0.28}, {"member": "cell 3, site 164", "note": "Its form lies over another that a wider search found at its site.", "r²SCAN": 0.19}, {"member": "cell 4, site 101", "r²SCAN": 0.09}, {"member": "cell 4, site 110", "note": "Its form leaves a lasting rearrangement of the film.", "r²SCAN": -0.03}, {"member": "cell 4, site 115", "r²SCAN": 0.36}, {"member": "cell 4, site 84", "note": "Its form leaves a lasting rearrangement of the film."}, {"member": "cell 5, site 160", "note": "Its form leaves a lasting rearrangement of the film.", "r²SCAN": -0.06}, {"member": "cell 5, site 82", "note": "Its form leaves a lasting rearrangement of the film.", "r²SCAN": 0.02}, {"member": "cell 5, site 83", "r²SCAN": 0.04}, {"member": "cell 5, site 89", "note": "Its form leaves a lasting rearrangement of the film. Its form lies over another that a wider search found at its site.", "r²SCAN": -0.03}, {"member": "cell 5, site 89, from a later search", "note": "Its form lies over another that a wider search found at its site.", "r²SCAN": 0.18}, {"member": "cell 6, site 122", "r²SCAN": 0.26}, {"member": "cell 6, site 130", "r²SCAN": 0.31}, {"member": "cell 6, site 143", "note": "Its form leaves a lasting rearrangement of the film."}, {"member": "cell 6, site 78", "note": "Its form leaves a lasting rearrangement of the film. Its form lies over another that a wider search found at its site.", "r²SCAN": 0.13}, {"member": "cell 6, site 78, from a later search", "note": "Its form leaves a lasting rearrangement of the film. Its form lies over another that a wider search found at its site."}]}, {"quantity": "the change from the perfect film in the number of the cell's O with an initial-state shift of over +0.8 eV at charge +2", "methods_and_checks": ["Plane-wave PAW DFT in VASP 6.6.1, with the potentials In_d, Ga_d_GW, Zn, O and H, at 450 eV, in a periodic amorphous cell of about 72 metal atoms, made self-consistent at the one k-point (¼, ¼, ¼). Each run begins with a rough one in PBEsol, which in a charged cell gives a BRMIX warning, as it starts from neutral atoms. Every run is a single point at a structure that r²SCAN relaxed in our DFT code, in a cell that a learned potential had quenched. A defect's structure is a minimum from a search about one site. It needn't be the lowest there, nor its charge the stable one. The cell has one defect for about 100 O, and a uniform background cancels any charge. Its O are matched to the perfect film's by the least movement, which also names any vacant site, and a distance from the defect is from the nearest of that site and its H. r²SCAN and LAK are meta-GGAs, and HSE06 is a screened hybrid. A shift is a core electron's binding energy, as XPS sees it, less its element's mean in the perfect cell. An initial-state shift has no hole, and is that of the depth of r²SCAN's 1s level, for the metals too. A shift with the hole comes from the cost in total energy of taking an electron from one atom's O 1s, In 3d, Ga 2p or Zn 2p shell and out of the cell, while the valence electrons relax, without spin, and the atoms and the other core electrons are held. That cost less the 1s level's depth is set against its mean over eight O, or two atoms of that metal, drawn at random from the perfect cell, and the difference is added to the initial-state shift. A defect's cell is aligned with the perfect one on the levels of the half of the atoms that lie furthest from the defect. The atoms described are any hydroxyl's O, the nearest metal to any H on metal and, where electrons are trapped, the nearby metal or pair of metals whose spheres gain most s electrons in r²SCAN. Beside an H, those must also match the metals that hold the electrons in our DFT code. If that leaves no O or no metal, the most changed one is added, which is that within 4 Å whose 1s level the defect moves most, up or down. In, Ga and Zn count as bonded to O within 2.65, 2.35 and 2.5 Å, and to H within 2.45, 2.2 and 2.25, and H to O within 1.3. An initial-state shift can have the wrong sign beside a defect: in our first 450 or so defects, r²SCAN's hole added 0.4 to 1.0 eV at a hydroxyl, and took 0.3 to 1.0 eV from a metal with trapped electrons, 0.2 ± 0.1 from a hydride's metal and 0.1 ± 0.2 from an O beside a vacancy. Beside a charged defect that was alone, with no free carriers, the shifts would be roughly 0.2 eV higher for each positive charge and lower for each negative one, which can be 100% of them, and that isn't added. The few drawn atoms leave the zero of the shifts with a hole unsure by about 0.04 eV, or 8% of a shift of 0.5 eV. In five defects' cells, a cutoff of 600 eV or four k-points moved r²SCAN's shifts by at most 0.01 eV, or 2% of their mean size. Between gases, such shifts were within about 5% of those of PySCF with all electrons, though each metal had only two or three gases. No larger cell was tried, and no second code has repeated a film. Against hydroxyls' measured O 1s shifts in eight crystalline hydroxides and oxyhydroxides, r²SCAN's were 14% (0.16 eV) off on average, mostly too small, which passes our bar of 25%. LAK's and HSE06's were 12% off. In amorphous InGaZnO₄, ZnGa₂O₄ and ZnAl₂O₄, seven separations of O 1s from a metal's line, less the same in that metal's own oxide, were 92% (0.23 eV) off in r²SCAN, which misses that bar, though the sources themselves scatter by 0.1 to 0.3 eV. The shifts of metal–metal bonds in GaSe and InSe had the right sign and were 33% too small, but are too few for a test. No shift at a vacancy or a hydride was checked."], "members": [{"member": "cell 1, site 108", "note": "Its form leaves a lasting rearrangement of the film. Its form relaxes to another structure in HSE06.", "r²SCAN": 1.0}, {"member": "cell 1, site 110", "r²SCAN": 0.0}, {"member": "cell 1, site 118", "r²SCAN": 0.0}, {"member": "cell 1, site 163", "r²SCAN": 1.0}, {"member": "cell 2, site 113", "note": "Its form leaves a lasting rearrangement of the film.", "r²SCAN": -1.0}, {"member": "cell 2, site 135", "note": "Its form leaves a lasting rearrangement of the film. Its form lies over another that a wider search found at its site.", "r²SCAN": -1.0}, {"note": "Its form leaves a lasting rearrangement of the film. Its form lies over another that a wider search found at its site.", "r²SCAN": -1.0}, {"member": "cell 2, site 151", "r²SCAN": 0.0}, {"member": "cell 2, site 94", "r²SCAN": 0.0}, {"member": "cell 3, site 105", "note": "Its form leaves a lasting rearrangement of the film.", "r²SCAN": 1.0}, {"member": "cell 3, site 114", "r²SCAN": 0.0}, {"member": "cell 3, site 125", "r²SCAN": 0.0}, {"member": "cell 3, site 164", "note": "Its form lies over another that a wider search found at its site.", "r²SCAN": 0.0}, {"member": "cell 4, site 101", "r²SCAN": 0.0}, {"member": "cell 4, site 110", "note": "Its form leaves a lasting rearrangement of the film.", "r²SCAN": -1.0}, {"member": "cell 4, site 115", "r²SCAN": 0.0}, {"member": "cell 4, site 84", "note": "Its form leaves a lasting rearrangement of the film.", "r²SCAN": 2.0}, {"member": "cell 5, site 160", "note": "Its form leaves a lasting rearrangement of the film.", "r²SCAN": 0.0}, {"member": "cell 5, site 82", "note": "Its form leaves a lasting rearrangement of the film.", "r²SCAN": -2.0}, {"member": "cell 5, site 83", "r²SCAN": 0.0}, {"member": "cell 5, site 89", "note": "Its form leaves a lasting rearrangement of the film. Its form lies over another that a wider search found at its site.", "r²SCAN": -1.0}, {"member": "cell 5, site 89, from a later search", "note": "Its form lies over another that a wider search found at its site.", "r²SCAN": 0.0}, {"member": "cell 6, site 122", "r²SCAN": 1.0}, {"member": "cell 6, site 130", "r²SCAN": 1.0}, {"member": "cell 6, site 143", "note": "Its form leaves a lasting rearrangement of the film.", "r²SCAN": 1.0}, {"member": "cell 6, site 78", "note": "Its form leaves a lasting rearrangement of the film. Its form lies over another that a wider search found at its site.", "r²SCAN": 0.0}, {"member": "cell 6, site 78, from a later search", "note": "Its form leaves a lasting rearrangement of the film. Its form lies over another that a wider search found at its site.", "r²SCAN": 0.0}]}, {"quantity": "the Ga 2p shift of a metal with a share of the trapped electrons at charge 0, with the hole, in eV", "methods_and_checks": ["Plane-wave PAW DFT in VASP 6.6.1, with the potentials In_d, Ga_d_GW, Zn, O and H, at 450 eV, in a periodic amorphous cell of about 72 metal atoms, made self-consistent at the one k-point (¼, ¼, ¼). Each run begins with a rough one in PBEsol, which in a charged cell gives a BRMIX warning, as it starts from neutral atoms. Every run is a single point at a structure that r²SCAN relaxed in our DFT code, in a cell that a learned potential had quenched. A defect's structure is a minimum from a search about one site. It needn't be the lowest there, nor its charge the stable one. The cell has one defect for about 100 O, and a uniform background cancels any charge. Its O are matched to the perfect film's by the least movement, which also names any vacant site, and a distance from the defect is from the nearest of that site and its H. r²SCAN and LAK are meta-GGAs, and HSE06 is a screened hybrid. A shift is a core electron's binding energy, as XPS sees it, less its element's mean in the perfect cell. An initial-state shift has no hole, and is that of the depth of r²SCAN's 1s level, for the metals too. A shift with the hole comes from the cost in total energy of taking an electron from one atom's O 1s, In 3d, Ga 2p or Zn 2p shell and out of the cell, while the valence electrons relax, without spin, and the atoms and the other core electrons are held. That cost less the 1s level's depth is set against its mean over eight O, or two atoms of that metal, drawn at random from the perfect cell, and the difference is added to the initial-state shift. A defect's cell is aligned with the perfect one on the levels of the half of the atoms that lie furthest from the defect. The atoms described are any hydroxyl's O, the nearest metal to any H on metal and, where electrons are trapped, the nearby metal or pair of metals whose spheres gain most s electrons in r²SCAN. Beside an H, those must also match the metals that hold the electrons in our DFT code. If that leaves no O or no metal, the most changed one is added, which is that within 4 Å whose 1s level the defect moves most, up or down. In, Ga and Zn count as bonded to O within 2.65, 2.35 and 2.5 Å, and to H within 2.45, 2.2 and 2.25, and H to O within 1.3. An initial-state shift can have the wrong sign beside a defect: in our first 450 or so defects, r²SCAN's hole added 0.4 to 1.0 eV at a hydroxyl, and took 0.3 to 1.0 eV from a metal with trapped electrons, 0.2 ± 0.1 from a hydride's metal and 0.1 ± 0.2 from an O beside a vacancy. Beside a charged defect that was alone, with no free carriers, the shifts would be roughly 0.2 eV higher for each positive charge and lower for each negative one, which can be 100% of them, and that isn't added. The few drawn atoms leave the zero of the shifts with a hole unsure by about 0.04 eV, or 8% of a shift of 0.5 eV. In five defects' cells, a cutoff of 600 eV or four k-points moved r²SCAN's shifts by at most 0.01 eV, or 2% of their mean size. Between gases, such shifts were within about 5% of those of PySCF with all electrons, though each metal had only two or three gases. No larger cell was tried, and no second code has repeated a film. Against hydroxyls' measured O 1s shifts in eight crystalline hydroxides and oxyhydroxides, r²SCAN's were 14% (0.16 eV) off on average, mostly too small, which passes our bar of 25%. LAK's and HSE06's were 12% off. In amorphous InGaZnO₄, ZnGa₂O₄ and ZnAl₂O₄, seven separations of O 1s from a metal's line, less the same in that metal's own oxide, were 92% (0.23 eV) off in r²SCAN, which misses that bar, though the sources themselves scatter by 0.1 to 0.3 eV. The shifts of metal–metal bonds in GaSe and InSe had the right sign and were 33% too small, but are too few for a test. No shift at a vacancy or a hydride was checked."], "members": [{"member": "cell 1, site 108, Ga 41 (3 O)", "r²SCAN": -0.34, "LAK": -0.38, "HSE06": -0.38}, {"member": "cell 2, site 113, Ga 45 (3 O)", "HSE06": -0.85}, {"member": "cell 2, site 151, Ga 43 (3 O)", "r²SCAN": -0.01, "LAK": 0.02, "HSE06": 0.0}, {"member": "cell 3, site 105, Ga 41 (4 O)", "r²SCAN": 0.0, "LAK": 0.01, "HSE06": -0.02}, {"member": "cell 5, site 83, Ga 47 (3 O)", "r²SCAN": -0.6}]}, {"quantity": "the In 3d shift of the most changed metal within 4 Å at charge +2, with the hole, in eV", "methods_and_checks": ["Plane-wave PAW DFT in VASP 6.6.1, with the potentials In_d, Ga_d_GW, Zn, O and H, at 450 eV, in a periodic amorphous cell of about 72 metal atoms, made self-consistent at the one k-point (¼, ¼, ¼). Each run begins with a rough one in PBEsol, which in a charged cell gives a BRMIX warning, as it starts from neutral atoms. Every run is a single point at a structure that r²SCAN relaxed in our DFT code, in a cell that a learned potential had quenched. A defect's structure is a minimum from a search about one site. It needn't be the lowest there, nor its charge the stable one. The cell has one defect for about 100 O, and a uniform background cancels any charge. Its O are matched to the perfect film's by the least movement, which also names any vacant site, and a distance from the defect is from the nearest of that site and its H. r²SCAN and LAK are meta-GGAs, and HSE06 is a screened hybrid. A shift is a core electron's binding energy, as XPS sees it, less its element's mean in the perfect cell. An initial-state shift has no hole, and is that of the depth of r²SCAN's 1s level, for the metals too. A shift with the hole comes from the cost in total energy of taking an electron from one atom's O 1s, In 3d, Ga 2p or Zn 2p shell and out of the cell, while the valence electrons relax, without spin, and the atoms and the other core electrons are held. That cost less the 1s level's depth is set against its mean over eight O, or two atoms of that metal, drawn at random from the perfect cell, and the difference is added to the initial-state shift. A defect's cell is aligned with the perfect one on the levels of the half of the atoms that lie furthest from the defect. The atoms described are any hydroxyl's O, the nearest metal to any H on metal and, where electrons are trapped, the nearby metal or pair of metals whose spheres gain most s electrons in r²SCAN. Beside an H, those must also match the metals that hold the electrons in our DFT code. If that leaves no O or no metal, the most changed one is added, which is that within 4 Å whose 1s level the defect moves most, up or down. In, Ga and Zn count as bonded to O within 2.65, 2.35 and 2.5 Å, and to H within 2.45, 2.2 and 2.25, and H to O within 1.3. An initial-state shift can have the wrong sign beside a defect: in our first 450 or so defects, r²SCAN's hole added 0.4 to 1.0 eV at a hydroxyl, and took 0.3 to 1.0 eV from a metal with trapped electrons, 0.2 ± 0.1 from a hydride's metal and 0.1 ± 0.2 from an O beside a vacancy. Beside a charged defect that was alone, with no free carriers, the shifts would be roughly 0.2 eV higher for each positive charge and lower for each negative one, which can be 100% of them, and that isn't added. The few drawn atoms leave the zero of the shifts with a hole unsure by about 0.04 eV, or 8% of a shift of 0.5 eV. In five defects' cells, a cutoff of 600 eV or four k-points moved r²SCAN's shifts by at most 0.01 eV, or 2% of their mean size. Between gases, such shifts were within about 5% of those of PySCF with all electrons, though each metal had only two or three gases. No larger cell was tried, and no second code has repeated a film. Against hydroxyls' measured O 1s shifts in eight crystalline hydroxides and oxyhydroxides, r²SCAN's were 14% (0.16 eV) off on average, mostly too small, which passes our bar of 25%. LAK's and HSE06's were 12% off. In amorphous InGaZnO₄, ZnGa₂O₄ and ZnAl₂O₄, seven separations of O 1s from a metal's line, less the same in that metal's own oxide, were 92% (0.23 eV) off in r²SCAN, which misses that bar, though the sources themselves scatter by 0.1 to 0.3 eV. The shifts of metal–metal bonds in GaSe and InSe had the right sign and were 33% too small, but are too few for a test. No shift at a vacancy or a hydride was checked."], "members": [{"member": "cell 1, site 108, In 26 (5 O)", "note": "Its form leaves a lasting rearrangement of the film. Its form relaxes to another structure in HSE06.", "r²SCAN": 0.3, "LAK": 0.29, "HSE06": 0.36}, {"member": "cell 1, site 110, In 2 (4 O)", "r²SCAN": 0.24, "LAK": 0.22, "HSE06": 0.27}, {"member": "cell 1, site 118, In 17 (5 O)", "r²SCAN": 0.1, "LAK": 0.08}, {"member": "cell 1, site 163, In 20 (5 O)", "r²SCAN": 1.05, "LAK": 1.07, "HSE06": 1.15}, {"member": "cell 2, site 94, In 4 (5 O)", "HSE06": 0.2}, {"member": "cell 3, site 114, In 11 (5 O)", "HSE06": 0.36}, {"member": "cell 3, site 125, In 34 (5 O)", "r²SCAN": 0.33, "LAK": 0.36, "HSE06": 0.38}, {"member": "cell 3, site 164, In 5 (5 O)", "note": "Its form lies over another that a wider search found at its site.", "LAK": 0.26, "HSE06": 0.29}, {"member": "cell 4, site 101, In 21 (4 O)", "LAK": 0.77}, {"member": "cell 4, site 110, In 3 (5 O)", "note": "Its form leaves a lasting rearrangement of the film.", "LAK": 0.14, "HSE06": 0.19}, {"member": "cell 5, site 89, from a later search, In 23 (5 O)", "note": "Its form lies over another that a wider search found at its site.", "r²SCAN": 0.54, "LAK": 0.55, "HSE06": 0.59}, {"member": "cell 6, site 78, In 31 (6 O)", "note": "Its form leaves a lasting rearrangement of the film. Its form lies over another that a wider search found at its site.", "r²SCAN": 0.27, "LAK": 0.3, "HSE06": 0.29}, {"member": "cell 6, site 78, from a later search, In 11 (5 O)", "note": "Its form leaves a lasting rearrangement of the film. Its form lies over another that a wider search found at its site.", "r²SCAN": -0.07, "LAK": -0.08, "HSE06": -0.05}]}, {"quantity": "the In 3d shift of a metal with a share of the trapped electrons at charge 0, with the hole, in eV", "methods_and_checks": ["Plane-wave PAW DFT in VASP 6.6.1, with the potentials In_d, Ga_d_GW, Zn, O and H, at 450 eV, in a periodic amorphous cell of about 72 metal atoms, made self-consistent at the one k-point (¼, ¼, ¼). Each run begins with a rough one in PBEsol, which in a charged cell gives a BRMIX warning, as it starts from neutral atoms. Every run is a single point at a structure that r²SCAN relaxed in our DFT code, in a cell that a learned potential had quenched. A defect's structure is a minimum from a search about one site. It needn't be the lowest there, nor its charge the stable one. The cell has one defect for about 100 O, and a uniform background cancels any charge. Its O are matched to the perfect film's by the least movement, which also names any vacant site, and a distance from the defect is from the nearest of that site and its H. r²SCAN and LAK are meta-GGAs, and HSE06 is a screened hybrid. A shift is a core electron's binding energy, as XPS sees it, less its element's mean in the perfect cell. An initial-state shift has no hole, and is that of the depth of r²SCAN's 1s level, for the metals too. A shift with the hole comes from the cost in total energy of taking an electron from one atom's O 1s, In 3d, Ga 2p or Zn 2p shell and out of the cell, while the valence electrons relax, without spin, and the atoms and the other core electrons are held. That cost less the 1s level's depth is set against its mean over eight O, or two atoms of that metal, drawn at random from the perfect cell, and the difference is added to the initial-state shift. A defect's cell is aligned with the perfect one on the levels of the half of the atoms that lie furthest from the defect. The atoms described are any hydroxyl's O, the nearest metal to any H on metal and, where electrons are trapped, the nearby metal or pair of metals whose spheres gain most s electrons in r²SCAN. Beside an H, those must also match the metals that hold the electrons in our DFT code. If that leaves no O or no metal, the most changed one is added, which is that within 4 Å whose 1s level the defect moves most, up or down. In, Ga and Zn count as bonded to O within 2.65, 2.35 and 2.5 Å, and to H within 2.45, 2.2 and 2.25, and H to O within 1.3. An initial-state shift can have the wrong sign beside a defect: in our first 450 or so defects, r²SCAN's hole added 0.4 to 1.0 eV at a hydroxyl, and took 0.3 to 1.0 eV from a metal with trapped electrons, 0.2 ± 0.1 from a hydride's metal and 0.1 ± 0.2 from an O beside a vacancy. Beside a charged defect that was alone, with no free carriers, the shifts would be roughly 0.2 eV higher for each positive charge and lower for each negative one, which can be 100% of them, and that isn't added. The few drawn atoms leave the zero of the shifts with a hole unsure by about 0.04 eV, or 8% of a shift of 0.5 eV. In five defects' cells, a cutoff of 600 eV or four k-points moved r²SCAN's shifts by at most 0.01 eV, or 2% of their mean size. Between gases, such shifts were within about 5% of those of PySCF with all electrons, though each metal had only two or three gases. No larger cell was tried, and no second code has repeated a film. Against hydroxyls' measured O 1s shifts in eight crystalline hydroxides and oxyhydroxides, r²SCAN's were 14% (0.16 eV) off on average, mostly too small, which passes our bar of 25%. LAK's and HSE06's were 12% off. In amorphous InGaZnO₄, ZnGa₂O₄ and ZnAl₂O₄, seven separations of O 1s from a metal's line, less the same in that metal's own oxide, were 92% (0.23 eV) off in r²SCAN, which misses that bar, though the sources themselves scatter by 0.1 to 0.3 eV. The shifts of metal–metal bonds in GaSe and InSe had the right sign and were 33% too small, but are too few for a test. No shift at a vacancy or a hydride was checked."], "members": [{"member": "cell 1, site 108, In 29 (4 O)", "r²SCAN": -0.24, "LAK": -0.24, "HSE06": -0.29}, {"member": "cell 1, site 118, In 17 (5 O)", "note": "Its form is shallow in r²SCAN, and may ionise in a larger cell.", "LAK": -0.74, "HSE06": -0.79}, {"member": "cell 1, site 163, In 20 (3 O)", "HSE06": 0.13}, {"member": "cell 1, site 163, In 3 (5 O)", "LAK": -0.3, "HSE06": -0.3}, {"note": "Its form is shallow in r²SCAN, and may ionise in a larger cell.", "r²SCAN": -0.28, "LAK": -0.28, "HSE06": -0.36}, {"note": "Its form is shallow in r²SCAN, and may ionise in a larger cell.", "r²SCAN": -0.4, "LAK": -0.42, "HSE06": -0.49}, {"member": "cell 2, site 94, In 4 (5 O)", "note": "Its form is shallow in r²SCAN, and may ionise in a larger cell. Its form relaxes to another structure in HSE06."}, {"member": "cell 3, site 114, In 18 (3 O)", "r²SCAN": -0.04, "LAK": 0.0, "HSE06": -0.06}, {"member": "cell 3, site 125, In 24 (4 O)", "r²SCAN": -0.49, "LAK": -0.48, "HSE06": -0.55}, {"member": "cell 3, site 164, In 21 (5 O)", "note": "Its form is shallow in r²SCAN, and may ionise in a larger cell.", "r²SCAN": -0.35, "LAK": -0.4, "HSE06": -0.43}, {"member": "cell 3, site 164, In 5 (4 O)", "note": "Its form is shallow in r²SCAN, and may ionise in a larger cell.", "r²SCAN": -0.39, "LAK": -0.4}, {"member": "cell 4, site 101, In 13 (3 O)", "r²SCAN": -0.56, "HSE06": -0.62}, {"member": "cell 4, site 101, In 29 (5 O)", "r²SCAN": -0.08, "LAK": -0.09}, {"member": "cell 4, site 110, In 37 (4 O)", "r²SCAN": -0.17, "LAK": -0.19, "HSE06": -0.2}, {"member": "cell 4, site 110, In 8 (4 O)", "r²SCAN": 0.03, "LAK": 0.0, "HSE06": 0.01}, {"r²SCAN": 0.07, "LAK": 0.06, "HSE06": 0.03}, {"member": "cell 5, site 160, In 1 (4 O)", "r²SCAN": -0.26, "LAK": -0.29}, {"member": "cell 5, site 160, In 14 (5 O)", "r²SCAN": -0.09, "LAK": -0.08, "HSE06": -0.09}, {"member": "cell 5, site 82, In 24 (5 O)", "r²SCAN": -0.13, "LAK": -0.14}, {"member": "cell 5, site 82, In 27 (4 O)", "HSE06": -0.13}, {"member": "cell 6, site 122, In 16 (4 O)", "note": "Its form relaxes to another structure in HSE06.", "r²SCAN": -0.14, "HSE06": -0.18}, {"member": "cell 6, site 78, In 7 (5 O)", "note": "Its form is shallow in r²SCAN, and may ionise in a larger cell.", "r²SCAN": -0.57, "LAK": -0.6}]}, {"quantity": "the O 1s shift of the most changed O within 4 Å at charge +2, with the hole, in eV", "methods_and_checks": ["Plane-wave PAW DFT in VASP 6.6.1, with the potentials In_d, Ga_d_GW, Zn, O and H, at 450 eV, in a periodic amorphous cell of about 72 metal atoms, made self-consistent at the one k-point (¼, ¼, ¼). Each run begins with a rough one in PBEsol, which in a charged cell gives a BRMIX warning, as it starts from neutral atoms. Every run is a single point at a structure that r²SCAN relaxed in our DFT code, in a cell that a learned potential had quenched. A defect's structure is a minimum from a search about one site. It needn't be the lowest there, nor its charge the stable one. The cell has one defect for about 100 O, and a uniform background cancels any charge. Its O are matched to the perfect film's by the least movement, which also names any vacant site, and a distance from the defect is from the nearest of that site and its H. r²SCAN and LAK are meta-GGAs, and HSE06 is a screened hybrid. A shift is a core electron's binding energy, as XPS sees it, less its element's mean in the perfect cell. An initial-state shift has no hole, and is that of the depth of r²SCAN's 1s level, for the metals too. A shift with the hole comes from the cost in total energy of taking an electron from one atom's O 1s, In 3d, Ga 2p or Zn 2p shell and out of the cell, while the valence electrons relax, without spin, and the atoms and the other core electrons are held. That cost less the 1s level's depth is set against its mean over eight O, or two atoms of that metal, drawn at random from the perfect cell, and the difference is added to the initial-state shift. A defect's cell is aligned with the perfect one on the levels of the half of the atoms that lie furthest from the defect. The atoms described are any hydroxyl's O, the nearest metal to any H on metal and, where electrons are trapped, the nearby metal or pair of metals whose spheres gain most s electrons in r²SCAN. Beside an H, those must also match the metals that hold the electrons in our DFT code. If that leaves no O or no metal, the most changed one is added, which is that within 4 Å whose 1s level the defect moves most, up or down. In, Ga and Zn count as bonded to O within 2.65, 2.35 and 2.5 Å, and to H within 2.45, 2.2 and 2.25, and H to O within 1.3. An initial-state shift can have the wrong sign beside a defect: in our first 450 or so defects, r²SCAN's hole added 0.4 to 1.0 eV at a hydroxyl, and took 0.3 to 1.0 eV from a metal with trapped electrons, 0.2 ± 0.1 from a hydride's metal and 0.1 ± 0.2 from an O beside a vacancy. Beside a charged defect that was alone, with no free carriers, the shifts would be roughly 0.2 eV higher for each positive charge and lower for each negative one, which can be 100% of them, and that isn't added. The few drawn atoms leave the zero of the shifts with a hole unsure by about 0.04 eV, or 8% of a shift of 0.5 eV. In five defects' cells, a cutoff of 600 eV or four k-points moved r²SCAN's shifts by at most 0.01 eV, or 2% of their mean size. Between gases, such shifts were within about 5% of those of PySCF with all electrons, though each metal had only two or three gases. No larger cell was tried, and no second code has repeated a film. Against hydroxyls' measured O 1s shifts in eight crystalline hydroxides and oxyhydroxides, r²SCAN's were 14% (0.16 eV) off on average, mostly too small, which passes our bar of 25%. LAK's and HSE06's were 12% off. In amorphous InGaZnO₄, ZnGa₂O₄ and ZnAl₂O₄, seven separations of O 1s from a metal's line, less the same in that metal's own oxide, were 92% (0.23 eV) off in r²SCAN, which misses that bar, though the sources themselves scatter by 0.1 to 0.3 eV. The shifts of metal–metal bonds in GaSe and InSe had the right sign and were 33% too small, but are too few for a test. No shift at a vacancy or a hydride was checked."], "members": [{"member": "cell 1, site 108, O 137 (In2Zn2)", "note": "Its form leaves a lasting rearrangement of the film. Its form relaxes to another structure in HSE06.", "r²SCAN": 0.1, "LAK": 0.08, "HSE06": 0.13}, {"member": "cell 1, site 110, O 148 (In3Zn)", "r²SCAN": 0.3, "HSE06": 0.31}, {"member": "cell 1, site 118, O 144 (In3Zn)", "r²SCAN": 0.09, "LAK": 0.07}, {"member": "cell 1, site 163, O 127 (In2GaZn)", "r²SCAN": 0.4, "LAK": 0.42, "HSE06": 0.43}, {"member": "cell 2, site 113, O 151 (In2Ga)", "note": "Its form leaves a lasting rearrangement of the film."}, {"note": "Its form leaves a lasting rearrangement of the film. Its form lies over another that a wider search found at its site."}, {"note": "Its form leaves a lasting rearrangement of the film. Its form lies over another that a wider search found at its site."}, {"member": "cell 2, site 151, O 101 (In2Zn2)", "r²SCAN": 0.24, "LAK": 0.24, "HSE06": 0.23}, {"member": "cell 2, site 94, O 96 (In2Zn2)", "r²SCAN": 0.02, "LAK": 0.02, "HSE06": 0.02}, {"member": "cell 3, site 105, O 103 (In2GaZn)", "note": "Its form leaves a lasting rearrangement of the film.", "r²SCAN": 0.26, "LAK": 0.28, "HSE06": 0.26}, {"member": "cell 3, site 114, O 141 (In4)", "r²SCAN": 0.28, "LAK": 0.28, "HSE06": 0.33}, {"member": "cell 3, site 125, O 88 (In3)", "r²SCAN": 0.09, "LAK": 0.13, "HSE06": 0.14}, {"member": "cell 3, site 164, O 165 (InGaZn2)", "note": "Its form lies over another that a wider search found at its site.", "r²SCAN": 0.23, "LAK": 0.23, "HSE06": 0.24}, {"member": "cell 4, site 101, O 93 (In3Zn)", "LAK": 0.33, "HSE06": 0.35}, {"member": "cell 4, site 110, O 93 (In3)", "note": "Its form leaves a lasting rearrangement of the film.", "r²SCAN": -0.48, "LAK": -0.48}, {"r²SCAN": 0.38, "LAK": 0.39, "HSE06": 0.37}, {"member": "cell 4, site 84, O 144 (In3Zn)", "note": "Its form leaves a lasting rearrangement of the film.", "r²SCAN": 1.04, "LAK": 1.07, "HSE06": 1.11}, {"member": "cell 5, site 160, O 165 (InGaZn)", "note": "Its form leaves a lasting rearrangement of the film.", "r²SCAN": 0.17, "LAK": 0.19, "HSE06": 0.18}, {"member": "cell 5, site 82, O 105 (GaZn3)", "note": "Its form leaves a lasting rearrangement of the film.", "r²SCAN": -0.18, "LAK": -0.21, "HSE06": -0.2}, {"member": "cell 5, site 83, O 157 (InGaZn2)", "r²SCAN": 0.44, "LAK": 0.45}, {"member": "cell 5, site 89, O 92 (In3Zn)", "note": "Its form leaves a lasting rearrangement of the film. Its form lies over another that a wider search found at its site.", "r²SCAN": 0.17, "LAK": 0.18, "HSE06": 0.19}, {"note": "Its form lies over another that a wider search found at its site.", "LAK": 0.28, "HSE06": 0.3}, {"member": "cell 6, site 122, O 160 (In2Zn2)", "r²SCAN": 0.68, "HSE06": 0.72}, {"member": "cell 6, site 130, O 119 (In2Zn2)", "LAK": 0.7, "HSE06": 0.72}, {"note": "Its form leaves a lasting rearrangement of the film."}, {"member": "cell 6, site 78, O 165 (InZn3)", "note": "Its form leaves a lasting rearrangement of the film. Its form lies over another that a wider search found at its site.", "r²SCAN": -0.24, "LAK": -0.28, "HSE06": -0.28}, {"member": "cell 6, site 78, from a later search, O 165 (InZn3)", "note": "Its form leaves a lasting rearrangement of the film. Its form lies over another that a wider search found at its site.", "r²SCAN": -0.27, "LAK": -0.3, "HSE06": -0.3}]}, {"quantity": "the O 1s shift of the most changed O within 4 Å at charge 0, with the hole, in eV", "methods_and_checks": ["Plane-wave PAW DFT in VASP 6.6.1, with the potentials In_d, Ga_d_GW, Zn, O and H, at 450 eV, in a periodic amorphous cell of about 72 metal atoms, made self-consistent at the one k-point (¼, ¼, ¼). Each run begins with a rough one in PBEsol, which in a charged cell gives a BRMIX warning, as it starts from neutral atoms. Every run is a single point at a structure that r²SCAN relaxed in our DFT code, in a cell that a learned potential had quenched. A defect's structure is a minimum from a search about one site. It needn't be the lowest there, nor its charge the stable one. The cell has one defect for about 100 O, and a uniform background cancels any charge. Its O are matched to the perfect film's by the least movement, which also names any vacant site, and a distance from the defect is from the nearest of that site and its H. r²SCAN and LAK are meta-GGAs, and HSE06 is a screened hybrid. A shift is a core electron's binding energy, as XPS sees it, less its element's mean in the perfect cell. An initial-state shift has no hole, and is that of the depth of r²SCAN's 1s level, for the metals too. A shift with the hole comes from the cost in total energy of taking an electron from one atom's O 1s, In 3d, Ga 2p or Zn 2p shell and out of the cell, while the valence electrons relax, without spin, and the atoms and the other core electrons are held. That cost less the 1s level's depth is set against its mean over eight O, or two atoms of that metal, drawn at random from the perfect cell, and the difference is added to the initial-state shift. A defect's cell is aligned with the perfect one on the levels of the half of the atoms that lie furthest from the defect. The atoms described are any hydroxyl's O, the nearest metal to any H on metal and, where electrons are trapped, the nearby metal or pair of metals whose spheres gain most s electrons in r²SCAN. Beside an H, those must also match the metals that hold the electrons in our DFT code. If that leaves no O or no metal, the most changed one is added, which is that within 4 Å whose 1s level the defect moves most, up or down. In, Ga and Zn count as bonded to O within 2.65, 2.35 and 2.5 Å, and to H within 2.45, 2.2 and 2.25, and H to O within 1.3. An initial-state shift can have the wrong sign beside a defect: in our first 450 or so defects, r²SCAN's hole added 0.4 to 1.0 eV at a hydroxyl, and took 0.3 to 1.0 eV from a metal with trapped electrons, 0.2 ± 0.1 from a hydride's metal and 0.1 ± 0.2 from an O beside a vacancy. Beside a charged defect that was alone, with no free carriers, the shifts would be roughly 0.2 eV higher for each positive charge and lower for each negative one, which can be 100% of them, and that isn't added. The few drawn atoms leave the zero of the shifts with a hole unsure by about 0.04 eV, or 8% of a shift of 0.5 eV. In five defects' cells, a cutoff of 600 eV or four k-points moved r²SCAN's shifts by at most 0.01 eV, or 2% of their mean size. Between gases, such shifts were within about 5% of those of PySCF with all electrons, though each metal had only two or three gases. No larger cell was tried, and no second code has repeated a film. Against hydroxyls' measured O 1s shifts in eight crystalline hydroxides and oxyhydroxides, r²SCAN's were 14% (0.16 eV) off on average, mostly too small, which passes our bar of 25%. LAK's and HSE06's were 12% off. In amorphous InGaZnO₄, ZnGa₂O₄ and ZnAl₂O₄, seven separations of O 1s from a metal's line, less the same in that metal's own oxide, were 92% (0.23 eV) off in r²SCAN, which misses that bar, though the sources themselves scatter by 0.1 to 0.3 eV. The shifts of metal–metal bonds in GaSe and InSe had the right sign and were 33% too small, but are too few for a test. No shift at a vacancy or a hydride was checked."], "members": [{"member": "cell 1, site 108, O 80 (InGaZn)", "r²SCAN": 0.34, "HSE06": 0.34}, {"member": "cell 1, site 118, O 98 (In4)", "note": "Its form is shallow in r²SCAN, and may ionise in a larger cell.", "r²SCAN": 0.03, "LAK": 0.01, "HSE06": 0.03}, {"member": "cell 1, site 163, O 127 (In2Ga)", "r²SCAN": 0.2, "LAK": 0.21, "HSE06": 0.21}, {"member": "cell 2, site 113, O 124 (InGa2)", "r²SCAN": -0.22, "LAK": -0.22}, {"note": "Its form is shallow in r²SCAN, and may ionise in a larger cell.", "r²SCAN": -0.07, "LAK": -0.08}, {"member": "cell 2, site 151, O 93 (Ga2Zn)", "r²SCAN": 0.07, "LAK": 0.07, "HSE06": 0.05}, {"note": "Its form is shallow in r²SCAN, and may ionise in a larger cell. Its form relaxes to another structure in HSE06.", "r²SCAN": -1.0}, {"member": "cell 3, site 105, O 129 (In2Ga)", "r²SCAN": -0.14, "LAK": -0.11, "HSE06": -0.13}, {"member": "cell 3, site 114, O 108 (In2GaZn)", "r²SCAN": 0.57, "LAK": 0.55, "HSE06": 0.59}, {"member": "cell 3, site 125, O 159 (In2Ga)", "r²SCAN": 0.18, "LAK": 0.17, "HSE06": 0.18}, {"member": "cell 3, site 164, O 132 (In3Zn)", "note": "Its form is shallow in r²SCAN, and may ionise in a larger cell.", "r²SCAN": -0.13}, {"r²SCAN": -0.38, "LAK": -0.38, "HSE06": -0.39}, {"member": "cell 4, site 110, O 89 (In2Ga)", "r²SCAN": -0.28, "LAK": -0.26, "HSE06": -0.29}, {"r²SCAN": -0.27, "LAK": -0.28, "HSE06": -0.28}, {"member": "cell 4, site 84, O 134 (InGaZn2)", "r²SCAN": 0.34, "LAK": 0.31, "HSE06": 0.34}, {"member": "cell 5, site 160, O 91 (In3Zn)", "r²SCAN": -0.45, "LAK": -0.45}, {"member": "cell 5, site 82, O 125 (In2Ga)", "r²SCAN": -0.41, "LAK": -0.39, "HSE06": -0.42}, {"member": "cell 5, site 83, O 160 (In2Ga)", "r²SCAN": -0.28, "LAK": -0.28, "HSE06": -0.3}, {"member": "cell 5, site 89, O 92 (In3Zn)", "note": "Its form relaxes to another structure in HSE06.", "r²SCAN": -0.55, "LAK": -0.58, "HSE06": -0.57}, {"member": "cell 6, site 122, O 151 (In3Zn)", "note": "Its form relaxes to another structure in HSE06.", "r²SCAN": -0.23, "LAK": -0.23, "HSE06": -0.26}, {"member": "cell 6, site 78, O 165 (InZn3)", "note": "Its form is shallow in r²SCAN, and may ionise in a larger cell.", "r²SCAN": -0.45, "LAK": -0.5}]}, {"quantity": "the Zn 2p shift of a metal with a share of the trapped electrons at charge 0, with the hole, in eV", "methods_and_checks": ["Plane-wave PAW DFT in VASP 6.6.1, with the potentials In_d, Ga_d_GW, Zn, O and H, at 450 eV, in a periodic amorphous cell of about 72 metal atoms, made self-consistent at the one k-point (¼, ¼, ¼). Each run begins with a rough one in PBEsol, which in a charged cell gives a BRMIX warning, as it starts from neutral atoms. Every run is a single point at a structure that r²SCAN relaxed in our DFT code, in a cell that a learned potential had quenched. A defect's structure is a minimum from a search about one site. It needn't be the lowest there, nor its charge the stable one. The cell has one defect for about 100 O, and a uniform background cancels any charge. Its O are matched to the perfect film's by the least movement, which also names any vacant site, and a distance from the defect is from the nearest of that site and its H. r²SCAN and LAK are meta-GGAs, and HSE06 is a screened hybrid. A shift is a core electron's binding energy, as XPS sees it, less its element's mean in the perfect cell. An initial-state shift has no hole, and is that of the depth of r²SCAN's 1s level, for the metals too. A shift with the hole comes from the cost in total energy of taking an electron from one atom's O 1s, In 3d, Ga 2p or Zn 2p shell and out of the cell, while the valence electrons relax, without spin, and the atoms and the other core electrons are held. That cost less the 1s level's depth is set against its mean over eight O, or two atoms of that metal, drawn at random from the perfect cell, and the difference is added to the initial-state shift. A defect's cell is aligned with the perfect one on the levels of the half of the atoms that lie furthest from the defect. The atoms described are any hydroxyl's O, the nearest metal to any H on metal and, where electrons are trapped, the nearby metal or pair of metals whose spheres gain most s electrons in r²SCAN. Beside an H, those must also match the metals that hold the electrons in our DFT code. If that leaves no O or no metal, the most changed one is added, which is that within 4 Å whose 1s level the defect moves most, up or down. In, Ga and Zn count as bonded to O within 2.65, 2.35 and 2.5 Å, and to H within 2.45, 2.2 and 2.25, and H to O within 1.3. An initial-state shift can have the wrong sign beside a defect: in our first 450 or so defects, r²SCAN's hole added 0.4 to 1.0 eV at a hydroxyl, and took 0.3 to 1.0 eV from a metal with trapped electrons, 0.2 ± 0.1 from a hydride's metal and 0.1 ± 0.2 from an O beside a vacancy. Beside a charged defect that was alone, with no free carriers, the shifts would be roughly 0.2 eV higher for each positive charge and lower for each negative one, which can be 100% of them, and that isn't added. The few drawn atoms leave the zero of the shifts with a hole unsure by about 0.04 eV, or 8% of a shift of 0.5 eV. In five defects' cells, a cutoff of 600 eV or four k-points moved r²SCAN's shifts by at most 0.01 eV, or 2% of their mean size. Between gases, such shifts were within about 5% of those of PySCF with all electrons, though each metal had only two or three gases. No larger cell was tried, and no second code has repeated a film. Against hydroxyls' measured O 1s shifts in eight crystalline hydroxides and oxyhydroxides, r²SCAN's were 14% (0.16 eV) off on average, mostly too small, which passes our bar of 25%. LAK's and HSE06's were 12% off. In amorphous InGaZnO₄, ZnGa₂O₄ and ZnAl₂O₄, seven separations of O 1s from a metal's line, less the same in that metal's own oxide, were 92% (0.23 eV) off in r²SCAN, which misses that bar, though the sources themselves scatter by 0.1 to 0.3 eV. The shifts of metal–metal bonds in GaSe and InSe had the right sign and were 33% too small, but are too few for a test. No shift at a vacancy or a hydride was checked."], "members": [{"member": "cell 1, site 118, Zn 59 (3 O)", "note": "Its form is shallow in r²SCAN, and may ionise in a larger cell.", "LAK": 0.14, "HSE06": 0.08}, {"member": "cell 2, site 113, Zn 48 (3 O)", "LAK": -0.21, "HSE06": -0.21}, {"member": "cell 4, site 84, Zn 65 (3 O)", "r²SCAN": 0.08, "LAK": 0.03, "HSE06": -0.01}, {"member": "cell 4, site 84, Zn 68 (3 O)", "r²SCAN": 0.22, "LAK": 0.21, "HSE06": 0.14}, {"member": "cell 5, site 83, Zn 48 (3 O)", "r²SCAN": 0.02, "LAK": -0.02, "HSE06": -0.04}, {"member": "cell 5, site 89, Zn 66 (3 O)", "note": "Its form relaxes to another structure in HSE06.", "r²SCAN": 0.48, "HSE06": 0.48}, {"member": "cell 6, site 78, Zn 67 (3 O)", "note": "Its form is shallow in r²SCAN, and may ionise in a larger cell."}]}, {"quantity": "the Zn 2p shift of the most changed metal within 4 Å at charge +2, with the hole, in eV", "methods_and_checks": ["Plane-wave PAW DFT in VASP 6.6.1, with the potentials In_d, Ga_d_GW, Zn, O and H, at 450 eV, in a periodic amorphous cell of about 72 metal atoms, made self-consistent at the one k-point (¼, ¼, ¼). Each run begins with a rough one in PBEsol, which in a charged cell gives a BRMIX warning, as it starts from neutral atoms. Every run is a single point at a structure that r²SCAN relaxed in our DFT code, in a cell that a learned potential had quenched. A defect's structure is a minimum from a search about one site. It needn't be the lowest there, nor its charge the stable one. The cell has one defect for about 100 O, and a uniform background cancels any charge. Its O are matched to the perfect film's by the least movement, which also names any vacant site, and a distance from the defect is from the nearest of that site and its H. r²SCAN and LAK are meta-GGAs, and HSE06 is a screened hybrid. A shift is a core electron's binding energy, as XPS sees it, less its element's mean in the perfect cell. An initial-state shift has no hole, and is that of the depth of r²SCAN's 1s level, for the metals too. A shift with the hole comes from the cost in total energy of taking an electron from one atom's O 1s, In 3d, Ga 2p or Zn 2p shell and out of the cell, while the valence electrons relax, without spin, and the atoms and the other core electrons are held. That cost less the 1s level's depth is set against its mean over eight O, or two atoms of that metal, drawn at random from the perfect cell, and the difference is added to the initial-state shift. A defect's cell is aligned with the perfect one on the levels of the half of the atoms that lie furthest from the defect. The atoms described are any hydroxyl's O, the nearest metal to any H on metal and, where electrons are trapped, the nearby metal or pair of metals whose spheres gain most s electrons in r²SCAN. Beside an H, those must also match the metals that hold the electrons in our DFT code. If that leaves no O or no metal, the most changed one is added, which is that within 4 Å whose 1s level the defect moves most, up or down. In, Ga and Zn count as bonded to O within 2.65, 2.35 and 2.5 Å, and to H within 2.45, 2.2 and 2.25, and H to O within 1.3. An initial-state shift can have the wrong sign beside a defect: in our first 450 or so defects, r²SCAN's hole added 0.4 to 1.0 eV at a hydroxyl, and took 0.3 to 1.0 eV from a metal with trapped electrons, 0.2 ± 0.1 from a hydride's metal and 0.1 ± 0.2 from an O beside a vacancy. Beside a charged defect that was alone, with no free carriers, the shifts would be roughly 0.2 eV higher for each positive charge and lower for each negative one, which can be 100% of them, and that isn't added. The few drawn atoms leave the zero of the shifts with a hole unsure by about 0.04 eV, or 8% of a shift of 0.5 eV. In five defects' cells, a cutoff of 600 eV or four k-points moved r²SCAN's shifts by at most 0.01 eV, or 2% of their mean size. Between gases, such shifts were within about 5% of those of PySCF with all electrons, though each metal had only two or three gases. No larger cell was tried, and no second code has repeated a film. Against hydroxyls' measured O 1s shifts in eight crystalline hydroxides and oxyhydroxides, r²SCAN's were 14% (0.16 eV) off on average, mostly too small, which passes our bar of 25%. LAK's and HSE06's were 12% off. In amorphous InGaZnO₄, ZnGa₂O₄ and ZnAl₂O₄, seven separations of O 1s from a metal's line, less the same in that metal's own oxide, were 92% (0.23 eV) off in r²SCAN, which misses that bar, though the sources themselves scatter by 0.1 to 0.3 eV. The shifts of metal–metal bonds in GaSe and InSe had the right sign and were 33% too small, but are too few for a test. No shift at a vacancy or a hydride was checked."], "members": [{"member": "cell 2, site 113, Zn 56 (4 O)", "note": "Its form leaves a lasting rearrangement of the film.", "r²SCAN": 0.48, "LAK": 0.53, "HSE06": 0.52}, {"note": "Its form leaves a lasting rearrangement of the film. Its form lies over another that a wider search found at its site.", "HSE06": -0.1}, {"note": "Its form leaves a lasting rearrangement of the film. Its form lies over another that a wider search found at its site.", "r²SCAN": -0.6}, {"member": "cell 2, site 151, Zn 67 (3 O)", "r²SCAN": 0.88}, {"member": "cell 3, site 105, Zn 66 (3 O)", "note": "Its form leaves a lasting rearrangement of the film.", "r²SCAN": 0.8, "HSE06": 0.83}, {"r²SCAN": 0.83, "LAK": 0.81, "HSE06": 0.88}, {"member": "cell 4, site 84, Zn 65 (3 O)", "note": "Its form leaves a lasting rearrangement of the film.", "r²SCAN": 1.23, "LAK": 1.22, "HSE06": 1.3}, {"member": "cell 5, site 160, Zn 59 (4 O)", "note": "Its form leaves a lasting rearrangement of the film.", "r²SCAN": -0.22, "LAK": -0.21, "HSE06": -0.22}, {"member": "cell 5, site 82, Zn 59 (3 O)", "note": "Its form leaves a lasting rearrangement of the film.", "LAK": 0.96, "HSE06": 0.98}, {"member": "cell 5, site 89, Zn 65 (6 O)", "note": "Its form leaves a lasting rearrangement of the film. Its form lies over another that a wider search found at its site.", "r²SCAN": -0.09, "LAK": -0.03, "HSE06": -0.1}, {"member": "cell 6, site 122, Zn 60 (4 O)", "r²SCAN": 0.53, "LAK": 0.55, "HSE06": 0.58}, {"member": "cell 6, site 130, Zn 48 (3 O)", "r²SCAN": 0.66, "HSE06": 0.72}, {"note": "Its form leaves a lasting rearrangement of the film."}]}]}